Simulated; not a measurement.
{"formula": "Cu2CdSiSe3S", "space_group": "Cm", "property": "point defect", "of": {"defect": "Al on Si's site"}, "method": {"name": "r²SCAN supercell at one k-point, searched from several starting structures in PBEsol, corrected for its size, and set against HSE06's band edges", "program": "VASP 6.6.1, with our DFT code for the band edges and the permittivity, and pydefect 0.10.1 for the correction", "known_error": "Twenty-four acceptors' levels were 0.26 eV from measured ones on average, and mostly too deep; formation energies were 0.5 eV off for Schottky and Frenkel pairs, nearly all in halides, and a like calculation of neutral oxygen vacancies was 0.8 eV off."}, "notes": ["Charges from +1 to −1 were calculated, in a supercell of 48 atoms whose images lie 10.4 Å apart. There, at one mean-value k-point, away from Γ, VASP relaxed eight defect structures with PBEsol, and then, with r²SCAN, the best at each charge that the defect held. A relaxation stops, often at its first step in the second functional, once it is predicted to gain under 4 meV more in the first or 8 meV in the second, and that gain is counted. One that runs out of steps may have up to 50 meV left. The size correction (after Kumagai and Oba) uses a static permittivity of 10.1 to 11.2 by axis.", "Only the nearest neighbours are listed, so longer bonds may be left out.", "The remaining notes are on the crystal's structure and ground state.", "r²SCAN puts Cu's and Ag's filled d levels too high, so such a compound's gap is typically 0.6 to 1.1 eV too narrow, and can close."], "values": {"host_band_gap_eV": 1.67, "stable_charges": [0, -1], "transition_levels": [{"charges": "0/-1", "above_valence_band_eV": 0.08, "below_conduction_band_eV": 1.6, "kind": "shallow acceptor"}], "formation_energy_with_fermi_level_at_valence_band_top_eV": {"0": 1.18, "-1": 1.26}, "formation_energy_with_fermi_level_in_mid_gap_eV": 0.43, "growth_for_these_energies": {"favours_the_defect": "most", "chemical_potentials_from_elements_at_0_K_eV": {"Al": -1.89, "Si": -0.35}, "in_equilibrium_with": ["the phases into which the crystal would decompose, in its place", "solid CdSe from the Materials Project", "solid Cu₄Si from our own calculations", "solid Cd₄SiSe₆ from the Materials Project", "solid Cu₅Si₂S₇ (structure by analogy)", "solid Cu₂CdSiSe₄ from the Materials Project", "solid CuAlS₂ from the Materials Project"]}}, "structure": {"cell": {"a": 7.996, "b": 8.022, "c": 6.658, "beta": 126.3}, "sites": [["Cu", "4b", 0, 0.2357, 0], ["Cd", "2a", 0.4883, 0, 0.4791], ["Si", "2a", 0.9994, 0, 0.4806], ["Se", "2a", 0.6423, 0, 0.2172], ["Se", "4b", 0.1274, 0.2235, 0.7484], ["S", "2a", 0.0897, 0, 0.2321]], "relaxed_in": "r²SCAN", "starting_structure": "a calculated one from the Open Quantum Materials Database"}, "ground_state": {"method": "r²SCAN", "program": "our DFT code", "energy_above_hull_meV_per_atom": 7, "magnetic_order": "none"}, "notes_on_the_results": {"notes": ["Aligned by the mean electrostatic potential, HSE06's valence-band top lies 0.62 eV below r²SCAN's, and its conduction-band bottom 0.14 eV above r²SCAN's, whose gap is 0.92 eV with the supercell's settings. Unless it is said below, a deep level stays put while those edges move, so its depth changes by that edge's shift.", "The level (0/−1) is shallow: no deeper state of its hole was found by a search that began in PBEsol, and a hydrogen-like model with a calculated band mass of 0.66 free-electron masses binds it by roughly 0.078 eV.", "At a charge of −1, it has 1 S at 2.25 Å and 3 Se at 2.37 Å, where Si had 1 S at 2.16 Å and 3 Se at 2.30 Å.", "These energies put the crystal 7 meV per atom above its competing phases of other formulas, which is within the functional's error, so it is taken as level with them, which narrows the chemical potentials' range or fixes them.", "With the Fermi level less than 0.41 eV below the conduction-band bottom its energy is below zero, so it would form until it had pushed the Fermi level back."]}, "run_times": {"this_property": ["Our DFT code, r²SCAN single point (8 atoms, 60 k-points): 9 s on 4 vCPUs (AMD EPYC).", "Our DFT code, HSE06 single point with band energies (8 atoms, 100 k-points, bands at 2 k-points): 2.0 min on 16 vCPUs (Intel Xeon).", "Our DFT code, r²SCAN single point with band energies (8 atoms, 5×5×5 k-mesh, bands at 4 k-points): 28 s on 4 vCPUs (Intel Xeon).", "Our DFT code, r²SCAN DFPT Γ-point phonons, permittivity and Born charges with their ground state (8 atoms, 128 k-points, 432-point k-mesh for the density and further k-points of its own for the field's response): 2.2 min on 16 vCPUs (AMD EPYC).", "pydefect, finite-size charge corrections, 7 runs: 2 to 4 s each on 4 vCPUs (Intel Xeon), summing to 22 s.", "Its runs, timed or not, include those on the perfect crystal, and any on an element, but not those behind its hull of competing phases."]}}